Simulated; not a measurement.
{"formula": "BaPb2O2Te", "space_group": "P2_1/m", "property": "refractive index and optical absorption", "method": {"name": "r²SCAN+rVV10 by independent particles, moved to HSE06's gap, without excitons, local fields, phonons or spin–orbit coupling", "program": "dft", "known_error": "In our tests on 54 crystals with direct gaps over 1.2 eV, it missed the refractive index measured below the gap by 3% on average, while Abbe numbers were about a quarter too high, and absorption near the edge was often only half the measured."}, "notes": ["If p, d or f levels of Pb and Te form a band edge, spin–orbit coupling mixes them, which can brighten a weak or forbidden transition, though not one that parity forbids, and can shrink the spread between polarisations.", "The onsets share the error of HSE06's gap. In our tests on 56 compounds of Tl, Pb or Bi, HSE06 without spin–orbit coupling missed the measured gap by 0.5 eV on average, and was usually too wide.", "Coordinates of k are in the reciprocal axes of the conventional cell.", "The remaining notes are on the crystal's structure and ground state.", "Without spin–orbit coupling, the gap in r²SCAN+rVV10 of a compound of Pb, Bi or Po can be far wider than the real one, as it is in PbTe and Bi₂Te₃.", "With spin–orbit coupling a gap in r²SCAN+rVV10 is usually too narrow, so it needn't be nearer the real one than the gap without."], "caution": "Some of these results are doubtful; see the notes after them.", "values": {"refractive_index_at_long_wavelengths": 2.66, "electronic_permittivity": 7.09, "refractive_index_at_589_nm": 3.05, "refractive_index_at_589_nm_by_polarisation": {"along b": 2.79, "nearly perpendicular to the bc plane": 3.01, "at 3° from c": 3.32}, "birefringence_at_long_wavelengths": 0.257, "birefringence_at_589_nm": 0.535, "abbe_number": null, "onset_of_direct_absorption_at_1_per_μm_eV": 2.37, "onset_above_band_gap_eV": 0.2, "onset_of_direct_absorption_at_10_per_μm_eV": 2.61, "direct_absorption_at_589_nm_per_μm": 0, "efficiency_of_an_ideal_solar_cell_0.5_μm_thick_by_direct_absorption_percent": 13.6}, "structure": {"cell": {"a": 7.208, "b": 6.157, "c": 7.301, "beta": 103.8}, "sites": [["Ba", "2e", 0.1696, 0.25, 0.435], ["Pb", "2e", 0.0929, 0.25, 0.9129], ["Pb", "2e", 0.6395, 0.25, 0.1919], ["O", "4f", 0.1306, 0.5039, 0.7144], ["Te", "2e", 0.6552, 0.25, 0.7606]], "relaxed_in": "r²SCAN+rVV10", "starting_structure": "a calculated one from the Alexandria database"}, "ground_state": {"method": "r²SCAN+rVV10", "program": "dft", "energy_above_hull_meV_per_atom": 0, "magnetic_order": "none"}, "notes_on_the_results": {"notes": ["Every transition is moved up by 0.33 eV, which makes the least direct gap 2.30 eV, as in HSE06. The band gap in HSE06 is 2.18 eV, and without phonons nothing is absorbed between the two.", "The transition across r²SCAN+rVV10's least direct gap, at a point near k = (0.35, 0.19, −0.5), is weak: its Kane energy 2|p|²/m is 0.07 eV, as a mean over polarisations. The first transition at that point whose mean Kane energy is 1 eV or more lies 0.31 eV higher.", "Some polarisation reaches 1 per μm at 2.35 eV, and at 2.50 eV all of them do, a spread of 0.15 eV. The first polarisation lies perpendicular to the ab plane and the last along a, 90° apart.", "Up to 9 eV, the mean ε₂, smoothed by 0.1 eV, has a peak of 11 at 3.8 eV.", "The mean index rises by 0.6775 from 656 to 486 nm, for an Abbe number of 3.0, which doesn't count, since the crystal absorbs at or near those wavelengths.", "Sunlight (AM1.5G) offers 11.0 mA/cm² above the band gap of 2.18 eV, of which a film 500 nm thick on a mirror, with no reflection at its front, absorbs 7.9 by direct transitions. With only the radiative loss of a perfect absorber with that gap, a film's efficiency would be 13.6%.", "Spin–orbit coupling, which is left out, narrows the least direct gap by 0.19 eV, and may move the onsets by as much."]}, "run_times": {"this_property": ["HSE06 single point with band energies (12 atoms, 36 k-points, bands at 10 k-points): 24 s on 16 vCPUs (Intel Xeon).", "r²SCAN+rVV10 single point with independent-particle optics (12 atoms, 60 k-points, 30-point k-mesh for the optics, 133 bands, k·p interpolation between the k-points): 97 s on 4 vCPUs (Intel Xeon).", "r²SCAN+rVV10 single point with independent-particle optics (12 atoms, 60 k-points, 1 k-point for the optics, 32 empty bands): 53 s on 4 vCPUs (Intel Xeon).", "Together these used 16 vCPU-minutes."]}}